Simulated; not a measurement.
{"formula": "Cs2NaYBr6", "space_group": "Fm-3m", "property": "phonon spectrum", "method": {"name": "harmonic phonons by finite displacements in r²SCAN+rVV10", "program": "Our DFT code for the forces and phonopy 4.13 for the interpolation, with our own scripts for the force constants and sums", "known_error": "In our tests of r²SCAN, 11 of 136 crystals with a measured structure had an imaginary mode, and in 7 crystals whose lowest mode was at 20i to 73i cm⁻¹, VASP's lay within 9 cm⁻¹ of it."}, "notes": ["The force constants are from frozen waves at 6 distinct wavevectors, on a superlattice that is at least 22 Å across.", "The LO–TO splitting is from Born charges and ε∞ found by perturbation theory in our DFT code with r²SCAN.", "The optical frequencies at Γ are without the shift of the longitudinal modes.", "The zone's boundary is listed only where a wave doubles the cell.", "The dispersion's lines are in the reciprocal axes of the conventional cell, and run from Γ up to the wave that doubles the primitive cell. A point with * is interpolated, which is least sure for the lowest branches, and can make a real mode imaginary. At ζ = 0 the longitudinal modes have their shift for that direction.", "A negative frequency is an imaginary one.", "The remaining notes are on the crystal's structure and ground state.", "The gap of a halide in r²SCAN+rVV10 is typically 25 to 35% too narrow, by our tests."], "caution": "Some of these results are doubtful; see the notes after them.", "structure": {"cell": {"a": 11.211}, "sites": [["Cs", "8c", 0.25, 0.25, 0.25], ["Na", "4a", 0, 0, 0], ["Y", "4b", 0.5, 0.5, 0.5], ["Br", "24e", 0.2532, 0, 0]], "relaxed_in": "r²SCAN+rVV10", "starting_structure": "a measured one from the Crystallography Open Database"}, "values": {"has_imaginary_modes": true, "most_imaginary_frequency_cm-1": -13, "most_imaginary_at": "Γ", "highest_frequency_cm-1": 237, "optical_frequencies_at_gamma_cm-1": [-13, -13, -13, 39, 39, 39, 43, 43, 43, 49, 49, 49, 77, 77, 77, 78, 78, 78, 147, 147, 184, 184, 184, 185, 207, 207, 207], "highest_longitudinal_frequency_at_gamma_cm-1": 237, "frequencies_at_zone_boundary_cm-1": {"X": [-10, 34, 34, 34, 34, 36, 41, 41, 45, 45, 51, 51, 52, 53, 53, 68, 68, 77, 77, 78, 81, 148, 168, 181, 183, 183, 184, 207, 207, 209], "L": [27, 28, 28, 30, 30, 39, 40, 40, 40, 41, 41, 44, 58, 58, 59, 73, 73, 78, 93, 93, 101, 132, 132, 143, 189, 189, 199, 199, 215, 233]}, "dispersion_cm-1": {"(ζ, 0, 0)": {"ζ = 0": [-13, -13, -13, 0, 0, 0, 39, 39, 39, 43, 43, 49, 49, 49, 53, 77, 77, 78, 78, 78, 89, 147, 147, 184, 184, 185, 186, 207, 207, 237], "ζ = 1/2": [-12, 21, 21, 26, 26, 36, 38, 40, 40, 42, 42, 50, 51, 51, 63, 74, 74, 77, 77, 80, 97, 135, 147, 171, 184, 184, 202, 207, 207, 224], "ζ = 1": [-10, 34, 34, 34, 34, 36, 41, 41, 45, 45, 51, 51, 52, 53, 53, 68, 68, 77, 77, 78, 81, 148, 168, 181, 183, 183, 184, 207, 207, 209]}, "(ζ, ζ, 0)": {"ζ = 0": [-13, -13, -13, 0, 0, 0, 39, 39, 39, 43, 43, 49, 49, 49, 53, 77, 77, 78, 78, 78, 89, 147, 147, 184, 184, 185, 186, 207, 207, 237], "ζ = 1/2": [24, 27, 27, 29, 32, 38, 39, 40, 41, 42, 43, 49, 52, 54, 60, 74, 74, 75, 79, 93, 99, 132, 138, 161, 184, 189, 199, 207, 208, 227], "ζ = 1": [-10, 34, 34, 34, 34, 36, 41, 41, 45, 45, 51, 51, 52, 53, 53, 68, 68, 77, 77, 78, 81, 148, 168, 181, 183, 183, 184, 207, 207, 209]}, "(ζ, ζ, ζ)": {"ζ = 0": [-13, -13, -13, 0, 0, 0, 39, 39, 39, 43, 43, 49, 49, 49, 53, 77, 77, 78, 78, 78, 89, 147, 147, 184, 184, 185, 186, 207, 207, 237], "ζ = 1/4*": [14, 16, 16, 21, 21, 32, 39, 39, 40, 44, 44, 46, 53, 53, 56, 76, 76, 78, 83, 83, 93, 141, 141, 160, 186, 186, 203, 203, 206, 235], "ζ = 1/2": [27, 28, 28, 30, 30, 39, 40, 40, 40, 41, 41, 44, 58, 58, 59, 73, 73, 78, 93, 93, 101, 132, 132, 143, 189, 189, 199, 199, 215, 233]}}, "density_of_states": {"bin_width_cm-1": 20, "percent_of_modes": [3, 21, 25, 12, 8, 0, 3, 5, 2, 8, 10, 2], "percent_imaginary": 0.6}, "mean_frequency_cm-1": null, "zero_point_energy_meV_per_atom": null, "vibrational_entropy_J_per_K_mol_atoms": null, "isochoric_heat_capacity_J_per_K_mol_atoms": null}, "ground_state": {"method": "r²SCAN+rVV10", "program": "our DFT code", "energy_above_hull_meV_per_atom": 0, "magnetic_order": "none"}, "notes_on_the_results": {"notes": ["There are imaginary modes at 3 of the 6 wavevectors that were calculated. The lowest calculated mode is 13i cm⁻¹ at Γ. It has 100% of its kinetic energy on Br. Br moves furthest. So the crystal would probably distort at 0 K, unless zero-point motion prevents it. Heat can make such a structure stable, which harmonic phonons can't show.", "The sums over the modes don't count as values, since they need every mode to be real. With every imaginary mode, which is 0.6% of all, taken as a real one of the same size, the sums over the zone give a mean frequency of 91 cm⁻¹, a zero-point energy of 16.9 meV per atom, and at 298 K an entropy of 52.5 and a heat capacity of 24.4 J/(K·mol of atoms). The lowest gap in the spectrum runs from 101 to 132 cm⁻¹."]}, "run_times": {"this_property": ["Our DFT code, r²SCAN+rVV10 single point, 5 runs (10 atoms, 32 k-points): 12 to 24 s each on 4 vCPUs (AMD EPYC), summing to 1.7 min.", "Our DFT code, r²SCAN+rVV10 single point, 20 runs: from 9 s (20 atoms, 16 k-points) to 24 s (40 atoms, 8 k-points) on 16 vCPUs (AMD EPYC), summing to 5.7 min.", "Our DFT code, r²SCAN DFPT permittivity and Born charges with their ground state (10 atoms, 3×3×3 k-mesh, further k-points of its own for the field's response): 25 s on 4 vCPUs (AMD EPYC).", "phonopy, phonon spectrum and thermal properties from given force constants (10 atoms): 3 s on 4 vCPUs (AMD EPYC).", "phonopy, phonon density of states from given force constants (10 atoms): 3 s on 4 vCPUs (AMD EPYC).", "phonopy, phonon dispersion from given force constants (10 atoms): 2 s on 4 vCPUs (AMD EPYC).", "Together these used 1.7 vCPU-hours."]}}